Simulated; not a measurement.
{"material": "amorphous Ta₅₆Ge₃₃Ti₁₁ oxide", "family": "optical oxide films and glasses", "design": {"base": "Ta", "second": "Ge", "second_percent": 33, "third": "Ti", "third_percent": 11, "fourth": null, "fourth_percent": 0}, "nominal_atomic_percent": {"Ge": 10.06, "O": 69.51, "Ta": 17.07, "Ti": 3.35}, "method": "One cell of this glass, which learned potentials quenched from the melt and DFT then relaxed. One cell's values scatter about the glass's. Springs kept the hot anions from pairing. So fast a quench leaves more disorder than a real glass has, and the composition may really crystallise or unmix. VASP then calculated the cells in r²SCAN+rVV10 at one k-point, without spin. A cell counts as relaxed if no force is over 0.15 eV/Å. A learned potential proposes how the ions follow a strain or a field, and directions in which it slides are pinned. That can leave one cell's modulus a fifth too high. The moduli are Voigt's averages, an upper bound. Neighbours are counted within 1.32 times the cation's usual distance to its three nearest anions, and their means are over the cations. The mean bond length averages each kind of bond's median. The formation energy is from the elements' crystals and molecules, whose runs had their own cutoff and k-meshes, with no correction. The electrons' responses are plain r²SCAN's. The spectrum is of independent electrons on a finer mesh, with the empty bands raised by HSE06's shift. Tauc's line is fitted where α is 30,000 to 200,000 per cm, and no gap is given where it ends well below the cells' lowest transitions. The index is at 633 nm, from ε∞ in a finite field, with that spectrum's dispersion.", "check_against_measurements": {"summary": "Against measurements on dense films and bulk glasses of oxides and oxynitrides, this method's mean error, and its root-mean-square error in a change, were: density 1% low and 5% (45 cases); Young's modulus 18% low and 21% (29 cases); index 1% high and 3% (34 cases); dielectric constant κ 3% low and 37% (76 cases); Tauc gap 13% low and 23% (31 cases, and 1 with no value). Over amorphous materials of all sorts, they were 1% high and 2% for 50 bond lengths, and 1% high and 13% for 53 coordination numbers. No formation energy or thermal conductivity was compared.", "properties": {"density": {"bar": "met", "least_change_taken_as_resolved": "12%"}, "Young's modulus": {"bar": "missed, with an error in a change of 21% (23% among films), against a bar of 11% and 64% for predicting no change", "least_change_taken_as_resolved": "26%"}, "refractive index": {"bar": "missed, with an error in a change of 4.1% among films, against a bar of 3.5% and 19% for predicting no change", "least_change_taken_as_resolved": "7%"}, "dielectric constant κ": {"bar": "missed, with an error in a change of 37% (45% among films), against a bar of 15% and 90% for predicting no change", "least_change_taken_as_resolved": "57%"}, "Tauc gap": {"bar": "missed, with an error in a change of 23%, against a bar of 9% and 39% for predicting no change", "least_change_taken_as_resolved": "26%"}, "mean bond length": {"bar": "missed, with an error in a change of 2.7% among films, against a bar of 2% and 22% for predicting no change", "least_change_taken_as_resolved": "4%"}, "mean coordination number": {"bar": "missed, with an error in a change of 13% (15% among films), against a bar of 10% and 69% for predicting no change", "least_change_taken_as_resolved": "17%"}}}, "atoms_in_the_cell": {"Ge": 10, "O": 71, "Ta": 18, "Ti": 3}, "density_g_per_cm3": 6.235, "youngs_modulus_gpa": 81.821, "mean_coordination": 5.065, "mean_bond_length_angstrom": 1.885, "formation_energy_ev_per_atom": -2.668, "bulk_modulus_gpa": 57.455, "shear_modulus_gpa": 32.4, "failures": [], "structure_from_the_learned_potential": {"cubic_cell_side_angstrom": 11.229, "positions_angstrom": {"Ge": [[3.782, 10.159, 3.011], [7.315, 4.357, 1.043], [8.922, 10.989, 8.69], [9.012, 2.193, 2.807], [9.06, 7.715, 9.0], [0.126, 6.479, 4.886], [2.186, 3.08, 9.148], [8.868, 7.625, 5.835], [3.42, 5.428, 7.711], [1.286, 9.525, 4.738]], "O": [[0.164, 10.106, 0.6], [5.235, 11.055, 3.349], [2.184, 6.536, 8.254], [10.05, 2.789, 4.174], [7.756, 0.956, 3.134], [5.113, 2.574, 6.91], [5.368, 8.129, 6.145], [5.92, 1.5, 9.166], [8.815, 5.283, 0.803], [4.604, 5.59, 9.018], [0.816, 2.109, 8.719], [8.46, 0.788, 10.007], [4.855, 7.498, 10.997], [8.568, 5.946, 8.594], [0.724, 4.859, 5.053], [8.127, 9.67, 2.288], [3.64, 10.354, 10.735], [4.862, 10.293, 8.522], [10.004, 0.616, 7.591], [5.1, 0.831, 0.888], [5.236, 11.213, 6.37], [1.748, 8.063, 10.379], [3.472, 5.773, 1.57], [9.633, 7.834, 0.994], [7.53, 6.859, 5.095], [2.665, 3.927, 3.458], [6.196, 4.5, 4.984], [2.785, 3.802, 7.667], [7.84, 2.238, 5.87], [1.122, 1.709, 3.197], [9.857, 3.502, 6.969], [9.488, 8.85, 4.742], [0.85, 10.262, 6.25], [8.11, 3.632, 2.54], [11.147, 5.076, 8.953], [9.219, 3.258, 10.117], [0.487, 10.197, 3.324], [9.55, 0.295, 4.851], [9.589, 9.565, 9.5], [0.908, 10.54, 8.999], [1.432, 1.158, 0.395], [3.006, 9.826, 4.52], [5.784, 4.988, 1.7], [6.95, 2.645, 0.526], [7.492, 10.612, 7.851], [5.884, 8.113, 8.675], [3.436, 2.847, 0.906], [3.364, 1.84, 9.695], [0.016, 4.32, 2.251], [10.118, 1.207, 1.861], [5.199, 2.693, 3.003], [5.022, 6.718, 3.647], [6.775, 4.87, 10.461], [6.823, 7.375, 1.611], [3.997, 5.786, 6.137], [1.286, 7.765, 4.851], [7.813, 7.551, 10.23], [6.458, 5.49, 7.295], [6.586, 9.723, 11.114], [4.168, 8.717, 2.093], [2.736, 11.135, 1.978], [0.505, 6.153, 0.452], [7.072, 9.885, 5.246], [2.098, 4.504, 10.196], [7.566, 3.415, 8.279], [10.403, 6.566, 3.41], [10.241, 6.624, 6.231], [10.784, 7.526, 9.416], [2.842, 0.784, 7.345], [8.425, 8.283, 7.415], [0.474, 1.762, 6.01]], "Ta": [[5.099, 9.216, 10.199], [4.019, 3.979, 2.168], [1.19, 6.171, 9.853], [9.515, 4.279, 8.622], [3.319, 0.908, 0.175], [6.398, 6.165, 9.126], [0.348, 9.276, 10.203], [4.893, 7.008, 1.711], [8.383, 10.257, 4.061], [7.38, 2.325, 9.927], [0.614, 0.337, 1.949], [5.657, 6.379, 5.344], [0.801, 3.528, 3.656], [1.025, 0.573, 7.441], [9.783, 1.854, 5.926], [6.063, 9.635, 7.032], [10.27, 6.144, 1.57], [6.609, 3.519, 6.508]], "Ti": [[4.633, 0.935, 7.785], [5.961, 1.197, 2.424], [7.889, 8.526, 0.841]]}}, "structure_relaxed_by_dft": {"cubic_cell_side_angstrom": 11.191, "positions_angstrom": {"Ge": [[3.772, 10.086, 2.914], [7.311, 4.358, 1.054], [8.91, 10.964, 8.672], [8.976, 2.22, 2.792], [9.027, 7.687, 8.972], [0.117, 6.414, 4.917], [2.16, 3.053, 9.089], [8.824, 7.595, 5.808], [3.328, 5.407, 7.628], [1.258, 9.463, 4.661]], "O": [[0.167, 10.078, 0.546], [5.243, 10.949, 3.286], [2.076, 6.492, 8.177], [10.005, 2.786, 4.169], [7.73, 0.979, 3.125], [5.072, 2.604, 6.933], [5.332, 8.108, 6.142], [5.894, 1.484, 9.169], [8.826, 5.252, 0.741], [4.51, 5.581, 8.942], [0.785, 2.082, 8.672], [8.43, 0.742, 10.029], [5.021, 7.323, 10.858], [8.471, 5.944, 8.592], [0.741, 4.806, 5.108], [8.116, 9.701, 2.248], [3.574, 10.301, 10.678], [4.872, 10.268, 8.526], [9.975, 0.644, 7.564], [5.085, 0.82, 0.833], [5.225, 0.006, 6.37], [1.799, 8.017, 10.334], [3.468, 5.736, 1.527], [9.62, 7.794, 1.054], [7.486, 6.822, 5.068], [2.684, 3.889, 3.484], [6.111, 4.492, 4.954], [2.724, 3.768, 7.588], [7.801, 2.279, 5.847], [1.125, 1.657, 3.192], [9.819, 3.525, 6.967], [9.471, 8.812, 4.713], [0.834, 10.252, 6.152], [8.126, 3.703, 2.568], [11.057, 5.029, 9.043], [9.17, 3.208, 10.109], [0.444, 10.131, 3.25], [9.507, 0.299, 4.855], [9.601, 9.528, 9.43], [0.957, 10.492, 8.898], [1.402, 1.2, 0.354], [2.991, 9.705, 4.41], [5.776, 4.965, 1.73], [6.949, 2.62, 0.594], [7.484, 10.626, 7.812], [5.899, 8.117, 8.638], [3.428, 2.835, 0.877], [3.364, 1.814, 9.604], [0.045, 4.284, 2.312], [10.062, 1.229, 1.82], [5.184, 2.635, 2.982], [4.974, 6.768, 3.61], [6.717, 4.846, 10.456], [6.851, 7.33, 1.651], [3.911, 5.796, 6.059], [1.266, 7.709, 4.833], [7.809, 7.575, 10.24], [6.381, 5.492, 7.287], [6.514, 9.704, 11.105], [4.174, 8.698, 1.894], [2.717, 11.103, 1.926], [0.55, 6.144, 0.514], [7.049, 9.838, 5.228], [2.105, 4.47, 10.154], [7.512, 3.386, 8.283], [10.318, 6.49, 3.457], [10.179, 6.579, 6.255], [10.762, 7.484, 9.412], [2.836, 0.798, 7.259], [8.389, 8.277, 7.384], [0.473, 1.82, 5.944]], "Ta": [[5.055, 9.165, 10.185], [4.011, 3.944, 2.163], [1.191, 6.141, 9.855], [9.432, 4.271, 8.623], [3.289, 0.902, 0.147], [6.288, 6.182, 9.161], [0.395, 9.24, 10.12], [4.913, 6.951, 1.677], [8.363, 10.23, 4.043], [7.359, 2.293, 9.947], [0.589, 0.346, 1.898], [5.598, 6.375, 5.319], [0.822, 3.463, 3.719], [1.025, 0.582, 7.362], [9.727, 1.875, 5.92], [6.061, 9.612, 7.018], [10.254, 6.084, 1.609], [6.558, 3.553, 6.508]], "Ti": [[4.613, 0.953, 7.792], [5.946, 1.156, 2.376], [7.894, 8.492, 0.858]]}}, "run_times": ["melt and quench on the learned potential PET-MAD-S 1.6 (with VASP's single points, to correct its pressure), 6 runs (98 to 102 atoms): 4,391 to 10,381 s each on 4 vCPUs (Intel Xeon).", "r²SCAN+rVV10 relaxation in VASP, 6 runs (98 to 102 atoms): 926 to 2,606 s each on 16 vCPUs (AMD EPYC, Intel Xeon).", "r²SCAN response to a field in VASP, 4 runs (98 to 102 atoms): 1,847 to 2,733 s each on 16 vCPUs (AMD EPYC, Intel Xeon).", "r²SCAN+rVV10 force constants in VASP, 4 runs (98 to 102 atoms): 596 to 1,988 s each on 16 vCPUs (AMD EPYC, Intel Xeon).", "r²SCAN+rVV10 elastic constants in VASP, 6 runs (98 to 102 atoms): 1,687 to 3,033 s each on 16 vCPUs (AMD EPYC, Intel Xeon).", "HSE06 levels in VASP, 4 runs (98 to 102 atoms): 312 to 352 s each on 16 vCPUs (AMD EPYC, Intel Xeon).", "r²SCAN optical spectrum in VASP, 4 runs (98 to 102 atoms): 500 to 802 s each on 16 vCPUs (AMD EPYC).", "r²SCAN response to a field in VASP (again, by damped steps, as the Born charges had missed their sum rule), 2 runs (98 to 102 atoms): 2,469 to 2,492 s each on 16 vCPUs (Intel Xeon)."]}